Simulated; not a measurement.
{"case": "Te in place of Si at the interface of TiSi(101) on Si(001)", "method": "The results below are calculated by density functional theory, and not measured. Each follows the name of its functional. The learned potential PET-MAD relaxed 196 starting structures. From its lowest, undistorted sites and displacements of the best, r²SCAN in our DFT code (PAW, 500 eV, Gaussian smearing of 0.1 eV) relaxed 21 to 0.02 eV/Å on a shifted 3×3 k-mesh, and gave the listed sites' values on 6×6. The slab has a dipole correction. Its two ends are held, at the distance that PET-MAD's relaxation or else the clean cell gave, unless r²SCAN's stress across it was over 0.3 GPa and so reset that. HSE06, also in our DFT code, ran on the whole cell at r²SCAN's structures. Its value is its difference from r²SCAN on 4×4, added to r²SCAN's. Taking that on 3×3 instead moves the energies and shifts that are given by up to 0.01 eV. For 5 of HSE06's sites our DFT code warned that a state with a gap or unpaired electrons might lie lower, which wasn't pursued. Band edges are the bulk crystal's in the same functional, placed in the cell by the potential at its atoms. For the lower density, only each region's lowest site, and any undistorted rival of a distorted one, were relaxed again by r²SCAN in a wider cell, with spin where they had it and values on 3×3. The meshes leave a change of under about 0.03 eV between the densities unresolved. A site has spin only where a moment is given. Nothing has spin–orbit coupling.", "check_against_measurements": "This method failed its check against measurements: r²SCAN missed 14 segregation and partition energies at silicides and germanides by 0.46 eV (root mean square), against 0.28 eV for guessing zero, though nearly all of those rest on one study each and about half weren't at equilibrium. Its shifts at the lowest site missed 22 measured changes in the effective barrier, mostly at unknown densities of dopant, by 0.26 eV, against 0.29 eV for guessing no change, and had the right sign for only 11 of the 15 that were 0.1 eV or more. No measurement tested the segregation energy from the semiconductor's interior, which site is lowest, the barriers themselves, or any value in HSE06 or at the lower density.", "numerical_checks": "In 24 cases at contacts, r²SCAN single points in VASP came within 0.08 eV of our DFT code's for one segregation energy each and any shift, and a finer k-mesh moved those by up to 0.04 eV. A longer search found no lower site for that energy but for a form of Se in Si that only a dense sheet can take. A slab thinner by a fifth moved four dopants' energies at one contact by up to 0.07 eV from the semiconductor's interior and 0.13 eV from the metal's.", "limits": "This is one ordered interface at 0 K, with one dopant atom in each cell. It has no steps, dislocations, vacancies, clusters or second phases, which can dominate a real sample, and nothing tests whether so much of the dopant would dissolve.", "interface": "Calculated figures here are r²SCAN's, unless another method is named. TiSi (FeB type, space group Pnma, with a = 6.51, b = 3.63 and c = 4.99 Å before straining) is laid with its (101) face on Si(001), and its [0 1 0] direction along the semiconductor's [1 −1 0]. The semiconductor has r²SCAN's own lattice, and the contact is strained to fit it, by +6.0% along that direction and −6.1% across it. This orientation was picked because it fits a small cell, and needn't be the one in which a real film grows. The Si ends in a plane of 4 Si, with 2 bonds between those atoms. The next plane has 4 Si and 2 Ti, and the one over it 4 Si and 2 Ti. The bonds from the semiconductor to the contact, up to 1.2 times the sum of the covalent radii, are 8 Si–Ti of 2.70 to 2.83 Å and 2 Si–Si of 2.55 Å. The slab has 30 Å of the semiconductor under 13 Å of the contact. The contact's far face is held on the strained crystal's sites, and is bare. Hydrogen closes every bond of the semiconductor's far face. The learned potential PET-MAD searched over where each crystal ends and how the two lie, with single atoms of Ti and Si added or removed, and r²SCAN relaxed 10 of its lowest structures. The lowest of those was taken. Short anneals with that potential then found no lower arrangement of the same atoms. The search may have missed a lower structure, and kept only abrupt ones, so any mixing or further reaction of the two crystals is left out. The structure wasn't compared with a measured one.", "definitions": "The segregation energy is that of the cell with Te on the lowest site found at the interface, less that with it on the lowest found in one side's interior, both in place of Si. It is negative where the dopant prefers the interface, which reaches from about 3.6 Å under the boundary to 4.0 Å over it. The boundary is the height at which Si, below, meets TiSi. The energies in sites count from that lowest site at the interface. Every cell is neutral and has one dopant, so in an interior too the dopants form a sheet. Its carriers can pass to the other side, 1 to 2 nm away, so that reference isn't a bulk crystal's at a set Fermi level. The shift is the doped cell's barrier for electrons less the clean cell's, from the electrostatic potential at the deep atoms of each side, so that it includes any band bending in the first 1 to 2 nm. The barrier for holes changes by as much the other way. A barrier lies between the Fermi level and a band edge of bulk Si, and is negative where the Fermi level is in that band. Te was also tried in place of Ti or as an interstitial, with DFT only where the potential put that near the lowest. Sites that replace different atoms are compared at the chemical potentials that the crystals Si and TiSi set.", "warnings": ["Some of these results are doubtful; see the notes after them."], "dopant_density_in_1e14_per_cm2": 1.69, "segregation_energy_eV": {"from the interior of Si": {"r2SCAN": null, "HSE06": null}, "from the interior of TiSi": {"r2SCAN": -1.46, "HSE06": -1.61}}, "electron_barrier_shift_eV": {"r2SCAN": -0.04, "HSE06": -0.04}, "lowest_site_at_the_interface": {"relaxed_in": "r2SCAN", "place": "the first atomic layer of TiSi", "sort": "in place of Si", "height_over_the_boundary_A": 0.1, "neighbours": "4 Si at 2.67 to 3.01 Å and 4 Ti at 2.77 to 3.31 Å", "replaces_atom": 106, "moved_off_that_site_A": 0.5}, "partition_energy_eV": {"inside TiSi less inside Si": {"r2SCAN": 0.17, "HSE06": 0.2}}, "barriers_eV": {"r2SCAN": {"clean": {"for electrons": 0.44, "for holes": 0.34}, "doped": {"for electrons": 0.4, "for holes": 0.38}}, "HSE06": {"clean": {"for electrons": 0.6, "for holes": 0.56}, "doped": {"for electrons": 0.56, "for holes": 0.6}}}, "at_a_lower_density_in_r2SCAN": {"dopant_density_in_1e14_per_cm2": 0.84, "segregation_energy_eV": {"from the interior of Si": -1.65, "from the interior of TiSi": -1.56}, "electron_barrier_shift_eV": -0.31, "neighbours_at_the_interface": "4 Si at 2.56 to 2.79 Å"}, "sites": [{"relaxed_in": "r2SCAN", "place": "the interior of Si", "sort": "in place of Si", "height_over_the_boundary_A": -15.6, "neighbours": "2 Si at 2.54 Å", "replaces_atom": 44, "an_atom_beside_it_bonds_to_one_beside_its_copy_in_the_next_cell": true, "largest_move_of_another_atom_A": 0.8, "counts_as_the_interface": false, "energy_eV": {"r2SCAN": 1.29, "HSE06": 1.41}}, {"relaxed_in": "r2SCAN", "place": "the seventh atomic layer of Si", "sort": "in place of Si", "height_over_the_boundary_A": -8.8, "neighbours": "2 Si at 2.54 Å", "replaces_atom": 49, "an_atom_beside_it_bonds_to_one_beside_its_copy_in_the_next_cell": true, "largest_move_of_another_atom_A": 0.8, "counts_as_the_interface": false, "energy_eV": {"r2SCAN": 1.27}}, {"relaxed_in": "r2SCAN", "place": "the third atomic layer of Si", "sort": "in place of Si", "height_over_the_boundary_A": -3.4, "neighbours": "3 Si at 2.57 to 2.69 Å", "replaces_atom": 86, "largest_move_of_another_atom_A": 1.3, "counts_as_the_interface": true, "energy_eV": {"r2SCAN": 0.65, "HSE06": 0.74}, "electron_barrier_shift_eV": {"r2SCAN": -0.45, "HSE06": -0.58}}, {"relaxed_in": "r2SCAN", "place": "the second atomic layer of Si", "sort": "in place of Si", "height_over_the_boundary_A": -2.1, "neighbours": "4 Si at 2.57 to 2.84 Å and 1 Ti at 2.80 Å", "replaces_atom": 87, "counts_as_the_interface": true, "energy_eV": {"r2SCAN": 0.5}, "electron_barrier_shift_eV": {"r2SCAN": -0.41}}, {"relaxed_in": "r2SCAN", "place": "the second atomic layer of Si", "sort": "in place of Si", "height_over_the_boundary_A": -2.0, "neighbours": "4 Si at 2.56 to 2.79 Å", "replaces_atom": 81, "counts_as_the_interface": true, "energy_eV": {"r2SCAN": 0.08, "HSE06": 0.19}, "electron_barrier_shift_eV": {"r2SCAN": -0.45, "HSE06": -0.59}}, {"relaxed_in": "r2SCAN", "place": "the first atomic layer of Si", "sort": "in place of Si", "height_over_the_boundary_A": -1.2, "neighbours": "2 Si at 2.82 Å and 2 Ti at 2.83 Å", "replaces_atom": 82, "moved_off_that_site_A": 0.5, "largest_move_of_another_atom_A": 0.6, "counts_as_the_interface": true, "energy_eV": {"r2SCAN": 0.32}, "electron_barrier_shift_eV": {"r2SCAN": 0.02}}, {"relaxed_in": "r2SCAN", "place": "the first atomic layer of TiSi", "sort": "in place of Si", "height_over_the_boundary_A": 0.1, "neighbours": "4 Si at 2.67 to 3.01 Å and 4 Ti at 2.77 to 3.31 Å", "replaces_atom": 106, "moved_off_that_site_A": 0.5, "counts_as_the_interface": true, "energy_eV": {"r2SCAN": 0.0, "HSE06": 0.0}, "electron_barrier_shift_eV": {"r2SCAN": -0.04, "HSE06": -0.04}}, {"relaxed_in": "r2SCAN", "place": "the interior of TiSi", "sort": "in place of Si", "height_over_the_boundary_A": 8.4, "neighbours": "7 Ti at 2.63 to 2.88 Å and 2 Si at 2.70 Å", "replaces_atom": 132, "counts_as_the_interface": false, "energy_eV": {"r2SCAN": 1.46, "HSE06": 1.61}}, {"relaxed_in": "r2SCAN", "place": "the interior of TiSi", "sort": "in place of Si", "height_over_the_boundary_A": 8.8, "neighbours": "7 Ti at 2.57 to 2.76 Å and 2 Si at 2.66 Å", "replaces_atom": 133, "counts_as_the_interface": false, "energy_eV": {"r2SCAN": 1.5}}], "change_in_an_electrons_potential_energy": {"about": "In r²SCAN, with the dopant on that lowest site: the median over the other atoms in slices of 4 Å, against the deep atoms of Si.", "height_over_the_boundary_A": [-30, -27, -22, -18, -14, -10, -6, -2, 2, 6, 10, 13], "eV": [0.0, 0.0, 0.0, 0.0, 0.0, 0.0, 0.0, -0.01, 0.1, 0.03, 0.04, 0.04]}, "why_null": ["For r²SCAN's segregation energy from Si and HSE06's segregation energy from Si: a site's form may exist only in a dense sheet, and no wider cell bore it out."], "structures": {"about": "Cartesian positions in Å, both relaxed in r²SCAN. The doped one has the lowest site at the interface, and began from PET-MAD's relaxed structure. Atoms count from 1.", "cell": [[7.6993, 0.0, 0.0], [0.0, 7.6993, 0.0], [0.0, 0.0, 58.937]], "boundary_z": 38.38, "held_atoms": [1, 2, 9, 10, 17, 18, 25, 26, 33, 34, 35, 36, 37, 38, 39, 40, 143, 144, 146, 147, 148, 149, 154, 155, 157, 158, 159, 160], "clean": ["Si 3.558 3.859 7.873", "Si 3.905 5.785 9.158", "Si 5.826 1.935 10.518", "Si 5.789 3.859 11.877", "Si 0.015 0.010 13.238", "Si 0.017 1.935 14.599", "Si 1.942 5.784 15.960", "Si 1.942 0.009 17.321", "Si 3.558 0.010 7.871", "Si 3.905 1.934 9.159", "Si 5.826 5.784 10.518", "Si 5.789 0.010 11.878", "Si 0.015 3.859 13.238", "Si 0.017 5.784 14.599", "Si 1.942 1.934 15.960", "Si 1.942 3.859 17.322", "Si 7.407 3.860 7.876", "Si 0.057 5.785 9.161", "Si 1.977 1.935 10.519", "Si 1.940 3.860 11.879", "Si 3.865 0.010 13.239", "Si 3.867 1.935 14.600", "Si 5.792 5.784 15.960", "Si 5.792 0.009 17.321", "Si 7.407 0.011 7.877", "Si 0.057 1.935 9.160", "Si 1.977 5.784 10.519", "Si 1.940 0.010 11.879", "Si 3.865 3.859 13.239", "Si 3.867 5.784 14.600", "Si 5.792 1.934 15.960", "Si 5.792 3.859 17.322", "H 2.086 3.859 7.664", "H 4.129 3.859 6.501", "H 2.086 0.010 7.659", "H 4.132 0.010 6.502", "H 0.270 3.860 6.501", "H 5.933 3.861 7.679", "H 5.932 0.012 7.684", "H 0.266 0.010 6.500", "Si 3.867 3.859 18.683", "Si 3.867 5.784 20.044", "Si 5.792 1.933 21.404", "Si 5.792 3.858 22.764", "Si 0.018 0.009 24.129", "Si 0.018 1.936 25.489", "Si 1.943 5.779 26.847", "Si 1.943 0.006 28.202", "Si 3.868 3.860 29.581", "Si 3.867 0.009 18.682", "Si 3.867 1.933 20.043", "Si 5.792 5.784 21.405", "Si 5.792 0.009 22.767", "Si 0.018 3.857 24.124", "Si 0.018 5.780 25.487", "Si 1.943 1.936 26.850", "Si 1.943 3.859 28.217", "Si 3.868 0.005 29.560", "Si 0.018 3.859 18.683", "Si 0.018 5.784 20.044", "Si 1.942 1.933 21.404", "Si 1.942 3.858 22.764", "Si 3.867 0.009 24.129", "Si 3.867 1.936 25.489", "Si 5.792 5.779 26.847", "Si 5.792 0.006 28.202", "Si 0.018 3.860 29.581", "Si 0.018 0.009 18.682", "Si 0.018 1.933 20.043", "Si 1.942 5.784 21.405", "Si 1.942 0.009 22.767", "Si 3.867 3.857 24.124", "Si 3.867 5.780 25.487", "Si 5.792 1.936 26.850", "Si 5.792 3.859 28.217", "Si 0.018 0.005 29.560", "Si 3.868 5.793 30.936", "Si 5.792 1.918 32.286", "Si 5.792 3.852 33.621", "Si 0.018 0.026 35.060", "Si 0.018 1.956 36.416", "Si 1.943 4.908 37.554", "Si 3.868 1.921 30.927", "Si 5.792 5.797 32.298", "Si 5.792 0.013 33.684", "Si 0.018 3.820 34.972", "Si 0.018 5.747 36.340", "Si 1.943 2.476 37.736", "Si 0.018 5.793 30.936", "Si 1.943 1.918 32.286", "Si 1.943 3.851 33.621", "Si 3.868 0.026 35.060", "Si 3.868 1.956 36.416", "Si 5.793 4.908 37.555", "Si 0.018 1.921 30.927", "Si 1.943 5.797 32.299", "Si 1.943 0.013 33.684", "Si 3.868 3.820 34.972", "Si 3.868 5.747 36.341", "Si 5.792 2.475 37.736", "Ti 0.018 6.099 39.031", "Ti 1.943 6.933 41.613", "Ti 1.943 2.291 40.561", "Si 0.018 0.567 40.462", "Si 1.943 4.845 40.227", "Si 1.943 0.226 38.945", "Si 0.018 3.559 39.370", "Ti 0.018 1.436 42.909", "Ti 1.943 5.262 44.535", "Ti 0.018 4.492 41.888", "Si 0.018 3.557 44.438", "Si 1.943 0.146 44.112", "Si 1.943 3.149 42.990", "Si 0.018 6.550 43.343", "Ti 3.868 6.099 39.031", "Ti 5.792 6.933 41.613", "Ti 5.793 2.291 40.560", "Si 3.868 0.567 40.462", "Si 5.793 4.845 40.227", "Si 5.792 0.225 38.945", "Si 3.868 3.559 39.371", "Ti 3.868 1.436 42.909", "Ti 5.793 5.262 44.535", "Ti 3.867 4.492 41.888", "Si 3.868 3.557 44.438", "Si 5.793 0.146 44.111", "Si 5.793 3.149 42.990", "Si 3.868 6.550 43.343", "Ti 1.943 2.208 45.552", "Ti 0.018 4.408 46.861", "Ti 0.018 7.451 45.845", "Si 1.943 6.110 46.969", "Si 0.018 1.820 47.286", "Ti 5.792 2.208 45.552", "Ti 3.868 4.408 46.861", "Ti 3.868 7.451 45.845", "Si 5.793 6.110 46.969", "Si 3.868 1.820 47.286", "Ti 1.943 5.149 49.510", "Ti 1.943 0.538 48.501", "Si 0.018 6.525 48.433", "Si 1.943 3.115 48.041", "Ti 0.018 7.388 50.852", "Ti 1.943 3.520 52.437", "Ti 0.018 2.761 49.760", "Si 0.018 1.816 52.369", "Si 1.943 6.098 52.033", "Si 1.943 1.393 50.919", "Si 0.018 4.810 51.255", "Ti 5.793 5.149 49.510", "Ti 5.793 0.538 48.501", "Si 3.868 6.525 48.433", "Si 5.793 3.115 48.040", "Ti 3.868 7.388 50.852", "Ti 5.793 3.520 52.437", "Ti 3.868 2.761 49.760", "Si 3.868 1.816 52.369", "Si 5.793 6.098 52.033", "Si 5.793 1.393 50.919", "Si 3.868 4.810 51.255"], "doped": ["Si 3.558 3.859 7.775", "Si 3.905 5.785 9.060", "Si 5.826 1.945 10.422", "Si 5.789 3.873 11.782", "Si 0.015 0.031 13.145", "Si 0.018 1.959 14.507", "Si 1.943 5.816 15.869", "Si 1.943 0.045 17.231", "Si 3.558 0.010 7.773", "Si 3.905 1.934 9.061", "Si 5.826 5.795 10.422", "Si 5.789 0.023 11.783", "Si 0.015 3.881 13.144", "Si 0.018 5.808 14.507", "Si 1.943 1.967 15.870", "Si 1.943 3.894 17.233", "Si 7.407 3.860 7.778", "Si 0.057 5.785 9.063", "Si 1.977 1.945 10.423", "Si 1.940 3.873 11.783", "Si 3.865 0.031 13.146", "Si 3.868 1.959 14.508", "Si 5.792 5.816 15.870", "Si 5.792 0.045 17.232", "Si 7.407 0.011 7.779", "Si 0.057 1.935 9.062", "Si 1.977 5.795 10.423", "Si 1.940 0.023 11.784", "Si 3.865 3.881 13.145", "Si 3.868 5.808 14.507", "Si 5.792 1.967 15.870", "Si 5.792 3.894 17.233", "H 2.086 3.859 7.566", "H 4.129 3.859 6.403", "H 2.086 0.010 7.561", "H 4.132 0.010 6.404", "H 0.270 3.860 6.403", "H 5.933 3.861 7.581", "H 5.932 0.012 7.586", "H 0.266 0.010 6.402", "Si 3.867 3.903 18.595", "Si 3.868 5.831 19.957", "Si 5.792 1.987 21.319", "Si 5.793 3.916 22.680", "Si 0.018 0.075 24.048", "Si 0.018 2.005 25.408", "Si 1.943 5.855 26.768", "Si 1.943 0.088 28.121", "Si 3.867 3.946 29.509", "Si 3.867 0.053 18.594", "Si 3.868 1.980 19.957", "Si 5.792 5.839 21.320", "Si 5.793 0.067 22.684", "Si 0.018 3.924 24.042", "Si 0.018 5.848 25.407", "Si 1.943 2.015 26.770", "Si 1.943 3.939 28.142", "Si 3.866 0.094 29.482", "Si 0.018 3.903 18.595", "Si 0.018 5.831 19.957", "Si 1.943 1.987 21.320", "Si 1.943 3.916 22.681", "Si 3.868 0.075 24.048", "Si 3.869 2.005 25.408", "Si 5.793 5.854 26.771", "Si 5.793 0.086 28.125", "Si 0.019 3.946 29.509", "Si 0.018 0.053 18.594", "Si 0.018 1.980 19.957", "Si 1.943 5.839 21.320", "Si 1.943 0.066 22.685", "Si 3.868 3.924 24.042", "Si 3.869 5.848 25.407", "Si 5.793 2.013 26.772", "Si 5.793 3.937 28.143", "Si 0.021 0.094 29.482", "Si 3.866 5.887 30.860", "Si 5.793 2.013 32.212", "Si 5.793 3.962 33.527", "Si 0.018 0.132 35.007", "Si 0.009 2.088 36.331", "Si 1.944 5.081 37.449", "Si 3.866 2.009 30.855", "Si 5.793 5.909 32.218", "Si 5.793 0.119 33.623", "Si 0.007 3.941 34.888", "Si -0.013 5.847 36.287", "Si 1.944 2.767 37.582", "Si 0.021 5.887 30.860", "Si 1.944 2.006 32.222", "Si 1.944 3.949 33.551", "Si 3.870 0.132 35.007", "Si 3.878 2.088 36.331", "Si 5.794 4.946 37.538", "Si 0.021 2.009 30.855", "Si 1.944 5.893 32.228", "Si 1.944 0.104 33.627", "Si 3.881 3.941 34.888", "Si 3.901 5.847 36.287", "Si 5.794 2.510 37.706", "Ti -0.031 6.089 39.033", "Ti 1.944 6.913 41.574", "Ti 1.944 2.255 40.471", "Si -0.041 0.544 40.540", "Si 1.944 4.831 40.200", "Te 1.944 0.230 38.425", "Si 0.013 3.557 39.328", "Ti -0.005 1.418 42.935", "Ti 1.944 5.238 44.530", "Ti 0.045 4.466 41.884", "Si 0.021 3.542 44.437", "Si 1.944 0.127 44.095", "Si 1.944 3.101 42.963", "Si 0.029 6.527 43.347", "Ti 3.919 6.089 39.033", "Ti 5.793 6.896 41.661", "Ti 5.793 2.290 40.542", "Si 3.929 0.544 40.540", "Si 5.794 4.835 40.249", "Si 5.794 0.236 38.965", "Si 3.874 3.557 39.328", "Ti 3.892 1.418 42.935", "Ti 5.793 5.245 44.541", "Ti 3.843 4.466 41.884", "Si 3.866 3.542 44.437", "Si 5.793 0.116 44.131", "Si 5.793 3.148 42.979", "Si 3.858 6.527 43.348", "Ti 1.944 2.191 45.546", "Ti 0.016 4.399 46.859", "Ti 0.031 7.438 45.845", "Si 1.943 6.094 46.968", "Si 0.019 1.810 47.286", "Ti 5.793 2.198 45.547", "Ti 3.871 4.399 46.859", "Ti 3.856 7.438 45.846", "Si 5.793 6.105 46.967", "Si 3.868 1.810 47.286", "Ti 1.943 5.142 49.512", "Ti 1.943 0.529 48.502", "Si 0.019 6.517 48.434", "Si 1.943 3.108 48.037", "Ti 0.018 7.388 50.852", "Ti 1.943 3.520 52.437", "Ti 0.020 2.757 49.758", "Si 0.018 1.816 52.369", "Si 1.943 6.098 52.034", "Si 1.943 1.393 50.920", "Si 0.018 4.810 51.255", "Ti 5.793 5.143 49.510", "Ti 5.793 0.530 48.501", "Si 3.867 6.517 48.434", "Si 5.793 3.107 48.037", "Ti 3.868 7.388 50.852", "Ti 5.793 3.520 52.437", "Ti 3.867 2.757 49.758", "Si 3.868 1.816 52.369", "Si 5.793 6.098 52.034", "Si 5.793 1.393 50.920", "Si 3.868 4.810 51.255"]}, "notes_on_the_results": {"warnings": ["In r²SCAN a site in the second atomic layer of Si is only 0.08 eV over the interface's lowest and gives a shift of −0.45 eV, so the shift hangs on which is taken.", "On some of the other sites r²SCAN's Fermi level reaches a band edge, which limits their shifts.", "At the interface, the lowest site is a distorted one only at the higher density, and the lower density's values take an undistorted one.", "On one or more of the main sites, an atom beside Te bonds to one beside its copy in the next cell. A lone dopant may not be able to take that form, so any values at the lower density are the better guide."]}, "run_times": ["r²SCAN relaxation in our DFT code, 41 runs (160 to 320 atoms): 157 to 899 s each on 16 vCPUs (AMD EPYC).", "search of the dopant's sites with the learned potential PET-MAD (160 atoms): 476 s on 16 vCPUs (AMD EPYC).", "r²SCAN single point in our DFT code, 30 runs (160 to 320 atoms): 123 to 631 s each on 16 vCPUs (AMD EPYC).", "HSE06 single point in our DFT code, 12 runs (160 atoms): 266 to 505 s each on 32 vCPUs (AMD EPYC).", "r²SCAN band edges of a bulk crystal in our DFT code, 2 runs (2 atoms): 5 s each on 16 vCPUs (AMD EPYC).", "HSE06 band edges of a bulk crystal in our DFT code (2 atoms): 7 s on 16 vCPUs (AMD EPYC)."]}